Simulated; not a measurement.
{"formula": "CrO3", "space_group": "Ama2", "property": "doping limits", "method": {"name": "r²SCAN+rVV10 supercells of the charged native defects, at one k-point, corrected for their size, and set against HSE06's band edges", "program": "VASP 6.6.1, with our DFT code for the band edges and the permittivity, and pydefect 0.10.1 for the correction", "known_error": "Where two crystals' limits differed by 0.75 eV or more, the one with the lower value had reached the higher measured carrier density in 26 of 26 p-type pairs, mostly against three oxides, and 36 of 47 n-type ones, and in wide gaps the limits can be too hopeful by 0.7 eV or more."}, "notes": ["The limits are from vacancies of Cr and O; interstitial Cr and O; the antisites O on Cr and Cr on O. Net charges are in brackets, with any spin. With its electrons paired, each is taken at its usual charges, or, if it has none, at growing charges of both signs, up to one that is too great for it, and beyond 4 only as far as its ions' full charges lead. Unpaired electrons are tried where one of those states has a level for them. A listed state needn't be the defect's stable one anywhere in the gap, and at a high charge may include carriers that the host traps beside it. The supercell has 64 atoms, and its images lie 10.0 Å apart. There, at one mean-value k-point, away from Γ, VASP relaxed 67 defect structures with PBEsol, and then, with r²SCAN+rVV10, each defect's best at each charge that it held. A relaxation stops, often at its first step in the second functional, once it is predicted to gain under 4 meV more in the first or 8 meV in the second, and that gain is counted. One that runs out of steps may have up to 50 meV left. The size correction (after Kumagai and Oba) uses a static permittivity of 3.9 to 11.0 by axis.", "A limit is the Fermi level at which the first of these native defects costs nothing, and says nothing of whether a dopant dissolves or is shallow.", "The remaining notes are on the crystal's structure and ground state.", "The gap in r²SCAN+rVV10 is typically 20 to 30% too narrow, by our tests."], "values": {"host_band_gap_eV": 3.41, "p_type_limit_above_valence_band_eV": 1.0, "n_type_limit_below_conduction_band_eV": -0.23, "growth_for_these_limits": "the only one that competing phases leave", "are_only_lower_bounds": true}, "structure": {"cell": {"a": 5.684, "b": 8.253, "c": 4.683}, "sites": [["Cr", "4b", 0.25, 0.1033, 0], ["O", "4a", 0, 0, 0.1158], ["O", "4b", 0.25, 0.1192, 0.6679], ["O", "4b", 0.25, 0.2778, 0.1313]], "relaxed_in": "r²SCAN+rVV10", "starting_structure": "a calculated one from the Materials Project"}, "ground_state": {"method": "r²SCAN+rVV10", "program": "our DFT code", "energy_above_hull_meV_per_atom": 43, "magnetic_order": "none"}, "notes_on_the_results": {"notes": ["Aligned by the mean electrostatic potential, HSE06's valence-band top lies 0.73 eV below r²SCAN+rVV10's, and its conduction-band bottom 0.46 eV above r²SCAN+rVV10's, whose gap is 2.22 eV with the supercell's settings. HSE06 can make a gap this wide too narrow, and both limits too hopeful. In our tests the limits were up to 0.7 eV too hopeful in main-group oxides and nitrides, and the gaps fell shortest in salts, while those of titanates and a tantalate were about right. The chemical potentials are bounded by the crystal's competing phases, calculated in our DFT code with r²SCAN+rVV10 at 0 K, and by O₂ at 1000 K and 1 bar, with free energies from CODATA and the NIST-JANAF tables. Any lower form of its own formula is ignored. These energies put the crystal 28 meV per atom above its competing phases of other formulas, which is within the functional's error, so it is taken as level with them, which narrows the chemical potentials' range or fixes them.", "p-type limit: 1.00 eV, counted from the valence-band top into the gap. With the Fermi level there, the O vacancy (+, spin 1/2) and the O vacancy (2+) cost nothing. This is with chemical potentials, counted from the elements at 0 K, of −6.74 eV for Cr and 0.00 eV for O, in equilibrium with solid Cr₅O₁₂ from the Materials Project. By these energies the crystal can't form from O₂ at 1000 K and 1 bar (−1.10 eV for O).", "In that growth, with the Fermi level at the valence-band top, the formation energies, in the order in which the donors would pin it, are −1.00 eV for the O vacancy (+, spin 1/2), −1.99 eV for the O vacancy (2+), −1.01 eV for the O vacancy (3+, spin 1/2), −0.48 eV for interstitial Cr (3+, spin 3/2), 0.18 eV for interstitial Cr (4+, spin 1), 1.07 eV for interstitial Cr (5+, spin 1/2) and 2.58 eV for interstitial Cr (6+). Where a defect costs more at a greater charge, by these energies it never takes that charge with the Fermi level in the gap. For a lower form of interstitial Cr (6+), a lower form of interstitial Cr (4+, spin 1), a lower form of interstitial Cr (5+, spin 1/2), O on Cr (2+), Cr on O (2+), Cr on O (4+), Cr on O (6+) and Cr on O (8+) there is only a rough estimate from PBEsol, by which each would pin the Fermi level later. Around the O vacancy (+, spin 1/2), one O atom nearby moves 1.9 Å, into the empty site (so that the vacancy is then on that atom's site), and then has 1 Cr at 1.55 Å.", "n-type limit: −0.23 eV, counted from the conduction-band bottom into the gap, and so inside the band. Only with the Fermi level there would the Cr vacancy (2−, spin 1) cost nothing. In a gap this wide, the error in that edge leaves it open whether n-type doping is hindered. This is in the same growth.", "In that growth, with the Fermi level at the conduction-band bottom, the formation energies, in the order in which the acceptors would pin it, are 0.45 eV for the Cr vacancy (2−, spin 1), 3.51 eV for the Cr vacancy (4−), 1.00 eV for interstitial O (−, spin 1/2), 2.12 eV for O on Cr (2−), 1.10 eV for the Cr vacancy (−, spin 1/2), 2.24 eV for interstitial O (2−) and 2.95 eV for O on Cr (−, spin 1/2). Where a defect costs more at a greater charge, by these energies it never takes that charge with the Fermi level in the gap. For Cr on O (2−) and Cr on O (4−) there is only a rough estimate from PBEsol, by which each would pin the Fermi level later. Around the Cr vacancy (2−, spin 1), its 4 nearest O (at first 1.56 to 1.74 Å away) move by up to 0.4 Å outwards and 0.8 Å inwards, and two O have formed a bond of 1.23 Å.", "O on Cr (4+) is left out, since it doesn't hold that charge here, and takes electrons from the valence band or from distant atoms. The Cr vacancy (6−), the Cr vacancy (3−), the Cr vacancy (5−), O on Cr (4−) and O on Cr (3−) are left out, since each doesn't hold that charge here, and gives electrons to the conduction band or to distant atoms. Whether a defect holds a charge was tested only in PBEsol or r²SCAN, so a state that is left out might be held with the Fermi level between r²SCAN's band edge and HSE06's. The n-type limit lies beyond r²SCAN's own band edge, so such a state could pin the Fermi level sooner. One of the runs for Cr on O (2+) gave no usable energy, so a cheaper form may have been missed. A hole or an electron in a wide orbital that is made of a band's own states is taken to move with that band's edge from r²SCAN to HSE06. The formation energies above include that change, which is 0.73 eV for the O vacancy (3+, spin 1/2), 0.92 eV for the Cr vacancy (4−) and 0.92 eV for interstitial O (2−).", "A self-trapped electron in the perfect crystal, which isn't counted here, costs nothing with the Fermi level perhaps 0.25 eV below the conduction-band bottom, so by this method it pins the Fermi level there first."]}, "run_times": {"this_property": ["Our DFT code, r²SCAN single point, 2 runs (8 atoms): 6 s (90 k-points) and 12 s (384 k-points) on 4 vCPUs (AMD EPYC).", "Our DFT code, r²SCAN single point with band energies, 3 runs (8 atoms, 90 k-points): from 8 s (bands at 34 k-points) to 14 s (bands at 103 k-points) on 4 vCPUs (AMD EPYC), summing to 33 s.", "Our DFT code, HSE06 single point with band energies (8 atoms, 90 k-points, bands at 2 k-points): 33 s on 16 vCPUs (AMD EPYC).", "Our DFT code, r²SCAN single point with band energies (8 atoms, 180 k-points, bands at 4 k-points): 7 s on 4 vCPUs (AMD EPYC).", "Our DFT code, r²SCAN DFPT Γ-point phonons, permittivity and Born charges with their ground state (8 atoms, 144 k-points, further k-points of its own for the field's response): 13 s on 16 vCPUs (AMD EPYC).", "pydefect, finite-size charge corrections, 83 runs: 2 to 4 s each on 4 vCPUs, summing to 3.4 min.", "Its runs, timed or not, include those on the perfect crystal, and any on an element, but not those behind its hull of competing phases."]}}